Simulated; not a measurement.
{"formula": "Mg6CrVO8", "space_group": "P4/mmm", "property": "lattice thermal conductivity", "of": {"temperature_K": 300}, "method": {"name": "harmonic phonons by finite displacements in r²SCAN+U", "program": "Our DFT code for the forces and phonopy 4.13 for the interpolation, with our own scripts for the force constants and sums", "known_error": "In our tests of r²SCAN, 11 of 136 crystals with a measured structure had an imaginary mode, and in 7 crystals whose lowest mode was at 20i to 73i cm⁻¹, VASP's lay within 9 cm⁻¹ of it."}, "notes": ["The electrons are smeared by 0.15 eV, which weakens any anomaly that comes from the Fermi surface.", "The modes are counted in a larger cell than the crystal's primitive one, and each wave holds several of the crystal's own. So Γ, the zone's boundary and a wave that doubles the cell are here the larger cell's, and no frequency counts as the crystal's value at one of those.", "r²SCAN can invent an imaginary mode in a magnetic metal: in our test it gave a stable ferromagnet (hcp Co) a large one, in two programs.", "The k-points can move a metal's low modes far: in our tests a denser mesh raised one by half in one metal, and made a large imaginary one real in another.", "The remaining notes are on the crystal's structure and ground state.", "r²SCAN+U can choose the wrong magnetic order, or give one to a crystal that really has none."], "caution": "Some of these results are doubtful; see the notes after them.", "values": {"conductivity_W_per_m_K": null}, "structure": {"cell": {"a": 4.27, "c": 8.428}, "sites": [["Mg", "1a", 0, 0, 0], ["Mg", "1b", 0, 0, 0.5], ["Mg", "4i", 0, 0.5, 0.2488], ["Cr", "1c", 0.5, 0.5, 0], ["V", "1d", 0.5, 0.5, 0.5], ["O", "2e", 0, 0.5, 0.5], ["O", "2f", 0, 0.5, 0], ["O", "2g", 0, 0, 0.2503], ["O", "2h", 0.5, 0.5, 0.2474]], "relaxed_in": "r²SCAN+U (U = 1 eV on Cr and 1 eV on V)", "starting_structure": "a calculated one from the Materials Project"}, "ground_state": {"method": "r²SCAN+U", "program": "our DFT code", "energy_above_hull_meV_per_atom": 89, "magnetic_order": "antiferromagnetic"}, "notes_on_the_results": {"notes": ["No conductivity was calculated, since the Boltzmann equation needs every phonon to be real.", "The imaginary modes weren't calculated again with more k-points, although too few can make one where the bands are steep.", "There are imaginary modes at 3 of the 6 wavevectors that were calculated. The lowest calculated mode is 1311i cm⁻¹ at Γ. It has 78% of its kinetic energy on O and 22% on Mg, and moves the atoms mostly perpendicular to c. O moves furthest. So the crystal, as calculated, would distort at 0 K. But the noise in the force constants is put at 10.62 eV/Å², far above the usual. With a Hubbard U that can mean that the slightest shifts rearrange the electrons, so that the forces aren't proportional to them. The size of that frequency then means little.", "With a Hubbard U, so large an imaginary mode, beside unusually noisy force constants, probably means that the electrons' calculated state is itself unstable, or nearly so, to an order of charges or orbitals that its cell or symmetry leaves out. It then doesn't show that the real crystal distorts. So none of its frequencies counts as a value.", "The remaining notes are on the crystal's structure and ground state.", "Another structure of this formula, one from the Materials Project in space group P4/mmm too but with its atoms arranged differently, lies 9 meV per atom below the crystal.", "The lowest calculated mixture of competing phases rests on the fitted energy of Cr, with which that metal's compounds are usually off by 0.1 eV for each of its atoms, and seldom by over 0.3. Alloys and other metal-rich compounds of Cr are left out in r²SCAN+U, and one of them might lower the mixture.", "The crystal comes out as a metal with its U, which suits insulators: a U favours moments, and an order of charges or orbitals that would open a gap can be missed."]}, "run_times": {"this_property": ["Our DFT code, r²SCAN+U single point, 37 runs (64 atoms, 108 k-points, spin-polarised): 55 s to 15 min each on 16 vCPUs, summing to 3.5 h.", "Our DFT code, r²SCAN+U single point, 44 runs (128 atoms, 54 k-points, spin-polarised): 5.6 to 14 min each on 32 vCPUs (Intel Xeon), summing to 6.0 h.", "phonopy, phonon spectrum and thermal properties from given force constants (32 atoms): 3 s on 4 vCPUs (AMD EPYC).", "phonopy, phonon density of states from given force constants (32 atoms): 2 s on 4 vCPUs (AMD EPYC).", "Together these used 250 vCPU-hours."]}}